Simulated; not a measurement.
{"formula": "Sr6IrAu3", "space_group": "P2_1/c", "property": "electric field gradients and quadrupole couplings", "method": {"name": "r²SCAN", "program": "dft", "known_error": "These runs use's own PAW data, which differ from the ground state's."}, "notes": ["The gradients are for atoms at rest. Vzz is the tensor's principal value of largest size. A coupling is the size of eQVzz/h, for the isotope's tabulated quadrupole moment Q (Stone, IAEA, INDC(NDS)-0833, 2021). A site's number counts its element's sites in the structure's order.", "Spin–orbit coupling is left out, which can move the gradients at and beside Ir and Au. In our tests it moved some heavy elements' by next to nothing, and Bi's in Bi₂Se₃ by over half."], "caution": "Some of these results are doubtful; see the notes after them.", "structure": {"cell": {"a": 7.564, "b": 8.236, "c": 13.108, "beta": 122.54}, "sites": [["Sr", "4e", 0.0883, 0.0524, 0.2428], ["Sr", "4e", 0.237, 0.6928, 0.0747], ["Sr", "4e", 0.3793, 0.1716, 0.0635], ["Ir", "2a", 0, 0, 0], ["Au", "2d", 0.5, 0, 0.5], ["Au", "4e", 0.3091, 0.1079, 0.7603]], "relaxed_in": "r²SCAN", "starting_structure": "a calculated one from the Alexandria database"}, "values": {"sites": {"Sr1": {"Vzz_1e21_V_per_m2": 3.44, "asymmetry": 0.78, "isotope": "87Sr", "quadrupole_coupling_size_MHz": 25.4, "highest_NQR_line_MHz": 4.02}, "Sr2": {"Vzz_1e21_V_per_m2": -4.5, "asymmetry": 0.57, "isotope": "87Sr", "quadrupole_coupling_size_MHz": 33.2, "highest_NQR_line_MHz": 5.38}, "Sr3": {"Vzz_1e21_V_per_m2": -4.25, "asymmetry": 0.56, "isotope": "87Sr", "quadrupole_coupling_size_MHz": 31.4, "highest_NQR_line_MHz": 5.09}, "Ir": {"Vzz_1e21_V_per_m2": 2.41, "asymmetry": 0.8, "isotope": "191Ir", "quadrupole_coupling_size_MHz": 47.5, "highest_NQR_line_MHz": 26.2}, "Au1": {"Vzz_1e21_V_per_m2": 6.63, "asymmetry": 0.65, "Vzz_axis": "towards a neighbouring Sr", "isotope": "197Au", "quadrupole_coupling_size_MHz": 87.7, "highest_NQR_line_MHz": 46.8}, "Au2": {"Vzz_1e21_V_per_m2": -7.69, "asymmetry": 0.72, "Vzz_axis": "at 85° to its shortest bond (to Sr)", "isotope": "197Au", "quadrupole_coupling_size_MHz": 102, "highest_NQR_line_MHz": 55.1}}}, "ground_state": {"method": "r²SCAN", "program": "dft", "energy_above_hull_meV_per_atom": 68, "magnetic_order": "none"}, "notes_on_the_results": {"notes": ["By Löwdin's projections in the DFT code, Au1's d orbitals hold 9.71 electrons, and dxy + dx²−y² − (dxz + dyz)/2 − dz² is 0.00, with z along the axis of Vzz; Au2's d orbitals hold 9.74 electrons, and dxy + dx²−y² − (dxz + dyz)/2 − dz² is −0.01, with z along the axis of Vzz. These counts move charge from anions to cations, so they compare only between sites with like neighbours, and to about 0.03 electron. A positive imbalance makes Vzz more positive, but uneven p orbitals, which aren't counted, often outweigh it.", "The gradient at Au1 and Au2 is less sure than the known error says. Those of linear gold(I) were 11 to 38% too small, and those of square-planar gold(III) up to 1.9 mm/s off, most of all where the measured one is near zero.", "The gradient at Ir is less sure than the known error says.", "At Sr1, Sr2, Sr3 and Ir, a coarser mesh of k-points may change the gradient by up to a quarter, or by 0.04 × 10²¹ V/m² where it is small.", "Where the asymmetry is near 1, Vzz's sign and axis say little."]}, "run_times": {"this_property": ["r²SCAN single point with electric field gradients (20 atoms, 280 k-points): 1.9 min on 16 vCPUs (Intel Xeon).", "r²SCAN single point with electric field gradients on a coarser k-mesh as a check (20 atoms, 140 k-points): 5.0 min on 4 vCPUs (Intel Xeon).", "r²SCAN single point (20 atoms, 140 k-points): 49 s on 16 vCPUs (Intel Xeon).", "Together these used 63 vCPU-minutes."]}}